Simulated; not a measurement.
{"formula": "Hf3Au2Zn4", "space_group": "C2/m", "property": "Mössbauer parameters", "of": {"nucleus": "197Au"}, "method": {"name": "r²SCAN", "program": "dft", "known_error": "Those of linear gold(I) were 11 to 38% too small, and those of square-planar gold(III) up to 1.9 mm/s off, most of all where the measured one is near zero."}, "notes": ["Spin–orbit coupling is left out, which can move the gradients at and beside Hf and Au. In our tests it moved some heavy elements' by next to nothing, and Bi's in Bi₂Se₃ by over half.", "The line was fitted to shifts from −1.47 to +2.45 mm/s, so one outside that range may be further off."], "values": {"sites": {"Au": {"isomer_shift_mm_per_s": null, "quadrupole_splitting_mm_per_s": 2.42, "Vzz_1e21_V_per_m2": 22.8, "asymmetry": 0.09, "Vzz_axis": "at 87° to its shortest bond (to Zn)"}}}, "structure": {"cell": {"a": 9.749, "b": 4.433, "c": 8.267, "beta": 120.61}, "sites": [["Hf", "2a", 0, 0, 0], ["Hf", "4i", 0.3344, 0, 0.3311], ["Au", "4i", 0.3888, 0, 0.7246], ["Zn", "4i", 0.0625, 0, 0.4007], ["Zn", "4i", 0.2829, 0, 0.9561]], "relaxed_in": "r²SCAN", "starting_structure": "a calculated one from the Alexandria database"}, "ground_state": {"method": "r²SCAN", "program": "dft", "energy_above_hull_meV_per_atom": 30, "magnetic_order": "none"}, "notes_on_the_results": {"notes": ["The parameters are for atoms at rest. Velocities are for the γ ray of 77.3 keV. The splitting has the sign of eQVzz, for the ground level's tabulated quadrupole moment Q of +547 mb (Stone, IAEA, INDC(NDS)-0833, 2021).", "At Au the isomer shift comes out as +4.50 mm/s.", "By Löwdin's projections in the DFT code, Au's d orbitals hold 9.55 electrons, and dxy + dx²−y² − (dxz + dyz)/2 − dz² is −0.04, with z along the axis of Vzz. These counts move charge from anions to cations, so they compare only between sites with like neighbours, and to about 0.03 electron. A positive imbalance makes Vzz more positive, but uneven p orbitals, which aren't counted, often outweigh it.", "The isomer shift is against a source in Pt, from the density at the nucleus by a straight line that is fitted to the measured shifts of 12 sites. It misses those by nearly a fifth of their range, so the shift isn't given as a value."]}, "run_times": {"this_property": ["r²SCAN single point with electric field gradients (9 atoms, 3,000 k-points): 63 s on 16 vCPUs (Intel Xeon).", "r²SCAN single point with electric field gradients on a coarser k-mesh as a check (9 atoms, 1,176 k-points): 75 s on 4 vCPUs (Intel Xeon).", "r²SCAN single point (9 atoms, 648 k-points): 23 s on 16 vCPUs (AMD EPYC).", "Together these used 28 vCPU-minutes."]}}